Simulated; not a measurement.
{"formula": "Sc6AuIn3", "space_group": "P2_1/m", "property": "Mössbauer parameters", "of": {"nucleus": "197Au"}, "method": {"name": "r²SCAN", "program": "dft", "known_error": "Those of linear gold(I) were 11 to 38% too small, and those of square-planar gold(III) up to 1.9 mm/s off, most of all where the measured one is near zero. These runs use the DFT code's usual PAW data, as the ground state did."}, "notes": ["The hyperfine field rests on the calculated magnetic order, leaves out its orbital and dipolar parts, which can be as large, and isn't given as a value. It has hardly been tested at this nucleus, and may be several times off.", "Spin–orbit coupling is left out, which can move the gradients at and beside Au and In. In our tests it moved some heavy elements' by next to nothing, and Bi's in Bi₂Se₃ by over half.", "The gradients are those of the magnetic state, whose order, uneven filling of the orbitals or slight distortion can give a site a gradient or an asymmetry that the structure's symmetry forbids.", "The line was fitted to shifts from −1.47 to +2.45 mm/s, so one outside that range may be further off.", "The remaining notes are on the crystal's structure and ground state.", "r²SCAN can give a metal moments that are too large, or that the real one lacks, and can choose the wrong order."], "structure": {"cell": {"a": 8.567, "b": 4.96, "c": 10.981, "beta": 107.14}, "sites": [["Sc", "2e", 0.0389, 0.25, 0.4162], ["Sc", "2e", 0.2852, 0.25, 0.0063], ["Sc", "2e", 0.3604, 0.25, 0.3234], ["Sc", "2e", 0.4017, 0.25, 0.6137], ["Sc", "2e", 0.6529, 0.25, 0.1926], ["Sc", "2e", 0.8292, 0.25, 0.8318], ["Au", "2e", 0.5308, 0.25, 0.8665], ["In", "2e", 0.1236, 0.25, 0.7196], ["In", "2e", 0.7256, 0.25, 0.5322], ["In", "2e", 0.9752, 0.25, 0.1183]], "relaxed_in": "r²SCAN", "starting_structure": "a calculated one from the Alexandria database"}, "values": {"sites": {"Au": {"isomer_shift_mm_per_s": null, "quadrupole_splitting_mm_per_s": -2.11, "Vzz_1e21_V_per_m2": -19.1, "asymmetry": 0.5, "Vzz_axis": "along b", "contact_hyperfine_field_T": null}}}, "ground_state": {"method": "r²SCAN", "program": "dft", "energy_above_hull_meV_per_atom": 63, "magnetic_order": "antiferromagnetic"}, "notes_on_the_results": {"notes": ["The parameters are for atoms at rest. Velocities are for the γ ray of 77.3 keV. The splitting has the sign of eQVzz, for the ground level's tabulated quadrupole moment Q of +547 mb (Stone, IAEA, INDC(NDS)-0833, 2021).", "At Au the isomer shift comes out as +5.91 mm/s.", "At Au the calculation gives a contact hyperfine field of size 11.0 T.", "By Löwdin's projections in the DFT code, Au's d orbitals hold 9.52 electrons, and dxy + dx²−y² − (dxz + dyz)/2 − dz² is 0.00, with z along the axis of Vzz. These counts move charge from anions to cations, so they compare only between sites with like neighbours, and to about 0.03 electron. A positive imbalance makes Vzz more positive, but uneven p orbitals, which aren't counted, often outweigh it.", "The isomer shift is against a source in Pt, from the density at the nucleus by a straight line that is fitted to the measured shifts of 12 sites. It misses those by nearly a fifth of their range, so the shift isn't given as a value."]}, "run_times": {"this_property": ["r²SCAN single point with electric field gradients (40 atoms, 120 k-points, spin-polarised): 8.5 min on 16 vCPUs (Intel Xeon).", "r²SCAN single point with electric field gradients on a coarser k-mesh as a check (40 atoms, 70 k-points, spin-polarised): 4.0 min on 16 vCPUs (Intel Xeon).", "r²SCAN single point (40 atoms, 100 k-points, spin-polarised): 2.5 min on 16 vCPUs (AMD EPYC).", "Together these used 4.0 vCPU-hours."]}}